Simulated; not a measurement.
{"formula": "KMnAsCl6", "space_group": "P312", "property": "relaxed structure and formation energy", "method": {"name": "r²SCAN+U+rVV10 (U = 1.7 eV on Mn)", "program": "dft", "known_error": "On oxides and halides with a U in our tests, it missed measured formation enthalpies by 0.03 eV per atom and volumes by 2% on average. Its competing phases and elements may have used any of our builds. Put on one zero, their energies agreed within 0.13 meV per atom in nine of ten, but about one magnetic run in fifty ended in another state."}, "notes": ["A learned potential took the relaxation's first steps, and DFT finished it. No distortion of lower symmetry was looked for, except any that an order of spins or orbitals brings, so the crystal may be unstable against one.", "The hull is built from a list of measured and predicted phases of these elements, in the same method. Most of those were relaxed by a learned potential and then loosely by DFT, which in a few left the potential's cell as it was.", "The energies of the metals with a U, and of O₂, F₂ and Cl₂, each have a shift that is fitted to measured formation enthalpies.", "The formation energy is relative to bcc K, Mn's fitted energy, grey As and Cl₂'s fitted energy.", "Our list of phases has no other structure of this formula, so none was compared.", "Its gap is called direct or indirect in the zone of the magnetic cell, which is twice as large as the crystal's primitive cell and folds its bands.", "In our tests on five chlorides and bromides, the gap in r²SCAN with a U was up to 1.5 eV too narrow.", "r²SCAN+U+rVV10 can choose the wrong magnetic order, or give one to a crystal that really has none."], "caution": "Some of these results are doubtful; see the notes after them.", "values": {"formation_energy_eV_per_atom": -1.374, "energy_above_hull_meV_per_atom": 57, "band_gap_eV": 3.66, "gap_is_direct": false, "least_direct_gap_eV": 3.69, "density_g_per_cm3": 2.57, "volume_Å3_per_atom": 27.41, "magnetic_order": "antiferromagnetic", "kind_of_order_is_decided_in_this_method": false, "net_moment_μB_per_formula_unit": 0.0, "dimensions_of_bonding": 3, "is_polar": false, "nearest_neighbours_Å": {"As–Cl": 2.5, "Mn–Cl": 2.53, "K–Cl": 3.08}, "neighbours": {"K": "6 Cl at 3.08 Å [KCl₆ octahedron, angles 86 to 95°]", "Mn": "6 Cl at 2.53 Å [MnCl₆ octahedron, angles 83 to 97°]", "As": "6 Cl at 2.50 Å [AsCl₆ octahedron, angles 84 to 97°]", "Cl": "1 As at 2.50 Å, 1 Mn at 2.53 Å (As–Cl–Mn 97°) and 1 K at 3.08 Å"}, "lowest_mixture_of_other_formulas": [{"formula": "KMnCl3", "space_group": "Pnma", "share_of_atoms": 0.556, "formation_energy_eV_per_atom": -1.919, "structure_is_from": "the Materials Project"}, {"formula": "AsCl3", "space_group": "P2_12_12_1", "share_of_atoms": 0.444, "formation_energy_eV_per_atom": -0.821, "structure_is_from": "the Materials Project"}], "energy_above_that_mixture_meV_per_atom": 57}, "structure": {"cell": {"a": 6.531, "c": 6.679}, "sites": [["K", "1a", 0, 0, 0], ["Mn", "1d", "1/3", "2/3", 0.5], ["As", "1f", "2/3", "1/3", 0.5], ["Cl", "6l", 0.3725, 0.0036, 0.7159]], "relaxed_in": "r²SCAN+U+rVV10 (U = 1.7 eV on Mn)", "before_relaxation": {"source": "a calculated one from the Alexandria database", "space_group": "P312", "cell": {"a": 6.613, "c": 6.982}, "sites": [["K", "1a", 0, 0, 0], ["Mn", "1d", "1/3", "2/3", 0.5], ["As", "1f", "2/3", "1/3", 0.5], ["Cl", "6l", 0.3738, 0.0018, 0.7062]]}}, "notes_on_the_results": {"notes": ["The lowest orders that were compared lie within 1 meV per magnetic atom of each other, so in this method the crystal would order only below about 10 K, if at all, unless other pairs of spins couple more strongly.", "Through its 6 Cl, Mn shares edges with 3 As. Through its 6 Cl, As shares edges with 3 Mn. That count leaves out K.", "The magnetic order is undecided, since the lowest states are too close to rank with confidence.", "The gap depends on the order: in r²SCAN+U+rVV10 and on the same k-points, another state, with a net moment of 5.0 μB per formula unit, has a gap that is 0.05 eV narrower.", "Occupations of the d shells' natural orbitals, out of 1 for each spin, with U = 1.7 eV on Mn: Mn, majority 1.00 × 3, 0.99 × 2 and minority 0.09 × 2, 0.03 × 2, 0.02."]}, "run_times": {"relaxation_and_ground_state": ["The learned potential PET-OMat, first guess at the structure, which DFT may not use (9 atoms): 7 s on 4 vCPUs (AMD EPYC).", "r²SCAN+U+rVV10 single point, 4 runs (spin-polarised): from 19 s (9 atoms, 4×4×4 k-mesh, light settings) to 41 s (9 atoms, 192 k-points) on 4 vCPUs (Intel Xeon), summing to 1.9 min.", "r²SCAN+U+rVV10 single point, 3 runs (18 atoms, spin-polarised): from 5 s (32 k-points, light settings) to 38 s (96 k-points) on 16 vCPUs, summing to 50 s.", "r²SCAN+U+rVV10 relaxation (9 atoms, 4×4×4 k-mesh, spin-polarised, 7 steps): 18 s on 16 vCPUs (Intel Xeon).", "r²SCAN+U+rVV10 single point with band energies, 2 runs (18 atoms, 96 k-points, spin-polarised): 67 s (bands at 76 k-points) and 71 s (bands at 41 k-points) on 16 vCPUs (Intel Xeon).", "Together these used 63 vCPU-minutes."]}}